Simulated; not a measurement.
{"formula": "SrLaMnSnO6", "space_group": "P1", "property": "band gap", "method": {"name": "HSE06, without phonons or spin–orbit coupling, but for the values that name the coupling", "program": "dft", "known_error": "In our tests on 44 magnetic insulators of 3d metals, HSE06 missed the measured gap, mostly an edge of absorption, by 0.7 eV on average, and was usually too wide."}, "notes": ["The least direct gap is taken within one spin.", "HSE06's band edges were sought on its k-mesh, at points where the ground state's bands lie at or near their edges, and where its own levels pointed to a narrower gap. So a place that symmetry doesn't fix is usually taken from those bands, and is only rough.", "That is with the moments along c, and is only an estimate, since a magnet's band edges may be other states in the two methods.", "Coordinates of k are in the reciprocal axes of the conventional cell.", "The remaining notes are on the crystal's structure and ground state.", "r²SCAN+U can choose the wrong magnetic order, or give one to a crystal that really has none.", "With a U, an order of the d orbitals can distort a crystal far more than it really does."], "caution": "The crystal's structure or ground state is in some doubt; see the notes after the results.", "values": {"band_gap_eV": 2.23, "gap_type": "indirect", "valence_top_at": "Γ", "conduction_bottom_at": "near k = (0.25, 0.24, 0.02)", "least_direct_gap_eV": 2.37, "least_direct_gap_at": "Γ", "band_gap_with_spin_orbit_eV": 2.23, "sizes_of_the_largest_moments_within_atomic_spheres_μB": {"Mn": 3.33}}, "structure": {"cell": {"a": 5.713, "b": 5.761, "c": 7.825, "alpha": 89.38, "beta": 89.6, "gamma": 86.27}, "sites": [["Sr", "1a", 0, 0, 0], ["Sr", "1a", 0.4937, 0.5571, 0.5018], ["La", "1a", 0.007, 0.0736, 0.5006], ["La", "1a", 0.5118, 0.4932, 0.0029], ["Mn", "1a", 0.0031, 0.5335, 0.2507], ["Mn", "1a", 0.5003, 0.0294, 0.752], ["Sn", "1a", 0.5024, 0.0269, 0.2519], ["Sn", "1a", 0.9996, 0.536, 0.7509], ["O", "1a", 0.0853, 0.547, 0.0091], ["O", "1a", 0.1976, 0.8096, 0.7095], ["O", "1a", 0.2226, 0.8342, 0.2926], ["O", "1a", 0.2753, 0.3218, 0.289], ["O", "1a", 0.284, 0.2998, 0.7089], ["O", "1a", 0.4324, 0.0579, 0.9928], ["O", "1a", 0.5854, 0.0141, 0.5105], ["O", "1a", 0.7011, 0.7521, 0.7968], ["O", "1a", 0.7178, 0.7298, 0.2085], ["O", "1a", 0.7686, 0.2383, 0.2153], ["O", "1a", 0.7869, 0.2708, 0.7899], ["O", "1a", 0.9311, 0.5114, 0.4916]], "relaxed_in": "r²SCAN+U (U = 1.7 eV on Mn)", "starting_structure": "a calculated one from the Alexandria database"}, "ground_state": {"method": "r²SCAN+U", "program": "dft", "energy_above_hull_meV_per_atom": 33, "band_gap_eV": 0.95, "band_gap_with_spin_orbit_eV": 0.95, "magnetic_order": "ferromagnetic"}, "notes_on_the_results": {"notes": ["Both edges belong to the majority spin.", "Spin–orbit coupling doesn't change the gap in r²SCAN+U on this structure, and so is taken not to change HSE06's.", "The remaining notes are on the crystal's structure and ground state.", "The crystal's relaxation began in space group Pc with 20 atoms in the primitive cell, and didn't keep that symmetry.", "The gap depends on the magnetic order: on the k-points of the final runs in r²SCAN+U, an order with opposed spins at +3.6 meV per Mn has a gap about 0.6 eV wider than the given order's."]}, "run_times": {"this_property": ["HSE06 single point with band energies (20 atoms, 36 k-points, bands at 7 k-points, spin-polarised): 2.1 min on 16 vCPUs (AMD EPYC)."]}}